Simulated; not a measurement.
{"formula": "C10H4ClMnO4S", "space_group": "P-1", "property": "relaxed structure and formation energy", "method": {"name": "r²SCAN+rVV10", "program": "dft", "known_error": "On molecular and organic crystals with hydrogen in our tests, none with a Hubbard U, it put 14 formation energies 0.1 eV per atom below their measured enthalpies, and made volumes 5% too small, on average. Its competing phases and elements may have used any of our builds. Put on one zero, their energies agreed within 0.13 meV per atom in nine of ten, but about one magnetic run in fifty ended in another state."}, "notes": ["The hull is built from a list of measured and predicted phases of these elements, in the same method. Most of those were relaxed by a learned potential and then loosely by DFT, which in a few left the potential's cell as it was.", "In our tests the cohesive energies of 22 transition metals missed by 0.4 eV per atom on average, and a compound carries its elements' errors in proportion.", "The cohesive energy is relative to free atoms, and not to free molecules.", "An organic compound can lie far above the hull and still keep, since its bonds change only over high barriers.", "The groups are judged by their atoms' distances, and leave out bonds to metals.", "A label such as H1 counts that element's sites, in the structure's order.", "Our list of phases has no other structure of this formula, so none was compared.", "In a crystal of molecules, the gap in r²SCAN+rVV10 was typically 35 to 45% narrower than by G₀W₀ in our tests."], "values": {"formation_energy_eV_per_atom": -0.352, "energy_above_hull_meV_per_atom": 340, "cohesive_energy_eV_per_atom": 5.38, "band_gap_eV": 2.27, "gap_is_direct": false, "least_direct_gap_eV": 2.3, "density_g_per_cm3": 1.92, "volume_Å3_per_atom": 12.79, "magnetic_order": "none", "covalent_groups_of_non_metals_per_formula_unit": {"C6H4ClS": 1, "CO": 4}, "dimensions_of_bonding": 0, "is_polar": false, "nearest_neighbours_Å": {"H–C": 1.08, "C–O": 1.14, "C–C": 1.38, "C–Cl": 1.74, "C–S": 1.78, "Mn–C": 1.79}, "neighbours": {"Mn": "4 C (2 at 1.79, 1 at 1.84 and 1 at 1.85 Å) and 2 S at 2.40 and 2.42 Å [MnC₄S₂ octahedron, uneven bonds, angles 82 to 96°]", "H1, H2, H3 and H4": "1 C at 1.08 Å", "C1, C2, C3 and C5": "1 O at 1.14 to 1.15 Å and 1 Mn at 1.79 to 1.85 Å (O–C–Mn 176 to 180°)", "C4, C7, C9 and C10": "1 H at 1.08 Å and 2 C at 1.38 to 1.40 Å (C–C–C 119 to 121°)", "C6": "2 C at 1.40 Å (119° apart) and 1 S at 1.78 Å", "C8": "2 C at 1.39 Å (121° apart) and 1 Cl at 1.74 Å", "O1, O2, O3 and O4": "1 C at 1.14 to 1.15 Å", "S": "1 C at 1.78 Å and 2 Mn at 2.40 and 2.42 Å", "Cl": "1 C at 1.74 Å"}, "shortest_distances_of_other_pairs_Å": {"Mn–Mn": 3.64}, "lowest_mixture_of_other_formulas": [{"formula": "C", "share_of_atoms": 0.441}, {"formula": "MnCl2·4H2O", "space_group": "P2_1/c", "share_of_atoms": 0.357, "formation_energy_eV_per_atom": -1.206, "structure_is_from": "the Materials Project"}, {"formula": "MnCO3", "space_group": "R-3c", "share_of_atoms": 0.119, "formation_energy_eV_per_atom": -1.782, "structure_is_from": "the Materials Project"}, {"formula": "S", "share_of_atoms": 0.048}, {"formula": "CO2", "space_group": "Pa-3", "share_of_atoms": 0.036, "formation_energy_eV_per_atom": -1.384, "structure_is_from": "the Materials Project"}], "energy_above_that_mixture_meV_per_atom": 340}, "measured": ["Measured at 133 K: a = 8.247 Å, b = 8.872 Å, c = 9.558 Å, α = 66.96°, β = 66.18° and γ = 65.85° (Mede et al., Dalton transactions, 2015; COD 7033431). The relaxed volume is 4.4% smaller. In the measured cell, the relaxed fractional coordinates put every atom but H within 0.09 Å of its measured place, and every H within 0.21 Å. A measured place of H is often rough, above all where it was found with X-rays, which hardly see H and put it too near the atom that it is bonded to.", "Measured: volume 13.38 Å³/atom (133 K, diffraction)."], "structure": {"cell": {"a": 8.109, "b": 8.724, "c": 9.301, "alpha": 67.77, "beta": 67.86, "gamma": 66.11}, "sites": [["Mn", "2i", 0.1289, 0.2689, 0.0346], ["H", "2i", 0.1662, 0.8494, 0.617], ["H", "2i", 0.2125, 0.5864, 0.3777], ["H", "2i", 0.4465, 0.9358, 0.463], ["H", "2i", 0.4933, 0.6758, 0.2254], ["C", "2i", 0.056, 0.7636, 0.0094], ["C", "2i", 0.1402, 0.0806, 0.2033], ["C", "2i", 0.3014, 0.324, 0.0752], ["C", "2i", 0.3006, 0.7532, 0.6232], ["C", "2i", 0.3068, 0.1312, 0.913], ["C", "2i", 0.3134, 0.582, 0.7148], ["C", "2i", 0.3492, 0.4914, 0.3773], ["C", "2i", 0.3661, 0.3188, 0.4614], ["C", "2i", 0.4596, 0.8032, 0.5348], ["C", "2i", 0.4903, 0.4595, 0.7101], ["O", "2i", 0.157, 0.9538, 0.3052], ["O", "2i", 0.167, 0.7877, 0.0382], ["O", "2i", 0.4074, 0.3587, 0.0998], ["O", "2i", 0.4216, 0.0349, 0.843], ["S", "2i", 0.1018, 0.5266, 0.8143], ["Cl", "2i", 0.1675, 0.2507, 0.5584]], "relaxed_in": "r²SCAN+rVV10", "before_relaxation": {"source": "a measured one from the Crystallography Open Database", "space_group": "P-1", "cell": {"a": 8.247, "b": 8.872, "c": 9.558, "alpha": 66.96, "beta": 66.18, "gamma": 65.85}, "sites": [["Mn", "2i", 0.1266, 0.2738, 0.0357], ["H", "2i", 0.191, 0.831, 0.614], ["H", "2i", 0.232, 0.565, 0.382], ["H", "2i", 0.453, 0.916, 0.469], ["H", "2i", 0.497, 0.656, 0.233], ["C", "2i", 0.0568, 0.762, 0.0047], ["C", "2i", 0.1352, 0.0846, 0.2051], ["C", "2i", 0.2999, 0.3255, 0.0759], ["C", "2i", 0.3042, 0.7502, 0.6206], ["C", "2i", 0.3068, 0.1348, 0.9151], ["C", "2i", 0.3155, 0.582, 0.7133], ["C", "2i", 0.3495, 0.4882, 0.379], ["C", "2i", 0.3654, 0.3187, 0.4632], ["C", "2i", 0.4631, 0.8006, 0.5322], ["C", "2i", 0.4901, 0.4628, 0.7089], ["O", "2i", 0.1505, 0.9601, 0.305], ["O", "2i", 0.1639, 0.7871, 0.0309], ["O", "2i", 0.404, 0.3561, 0.1014], ["O", "2i", 0.42, 0.0391, 0.8467], ["S", "2i", 0.104, 0.5255, 0.8167], ["Cl", "2i", 0.1666, 0.2508, 0.5639]]}}, "notes_on_the_results": {"notes": ["DFT reaches this structure both by itself and after a learned potential has taken the relaxation's first steps. No distortion of lower symmetry was looked for, except any that an order of spins or orbitals brings, so the crystal may be unstable against one.", "The strongest bonds, judged by their lengths, form separate Mn₂H₈C₂₀O₈S₂Cl₂ groups, and the shortest contact between those is H–H at 2.07 Å. Between atoms other than H it is C–O at 3.02 Å.", "The formation energy is relative to antiferromagnetic δ-Mn (lower in r²SCAN+rVV10 than its usual form), H₂ molecules, graphite, O₂ molecules, orthorhombic S₈ and Cl₂ molecules.", "No moments survive from a start with parallel spins.", "The band gap is indirect, from the zone-boundary point k = (0.5, 0.5, 0) to the zone-boundary point k = (0, 0.5, 0.5). The least direct gap lies at the zone-boundary point k = (0, 0.5, 0.5). Here k is in the reciprocal axes of the conventional cell."]}, "run_times": {"relaxation_and_ground_state": ["The learned potential PET-OMat, first guess at the structure, which DFT may not use (42 atoms): 20 s on 4 vCPUs (AMD EPYC).", "r²SCAN+rVV10 single point, 2 runs (42 atoms, 3×3×3 k-mesh, spin-polarised): 21 to 28 s each on 16 vCPUs.", "r²SCAN+rVV10 relaxation, 5 runs (42 atoms): from 12 s (3×3×3 k-mesh, 2 steps) to 51 s (3×3×3 k-mesh, 12 steps) on 16 vCPUs (AMD EPYC), summing to 2.0 min.", "r²SCAN+rVV10 single point with band energies, 2 runs (42 atoms, 3×3×3 k-mesh): 17 s (bands at 55 k-points) and 30 s (bands at 97 k-points) on 16 vCPUs.", "Together these used 59 vCPU-minutes."]}}